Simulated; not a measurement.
{"formula": "RbIn3Cr2O8(OH)6", "space_group": "R-3m", "property": "electronic permittivity and Born charges", "method": {"name": "HSE06 perturbation theory, with the ions held, on the structure from r²SCAN", "program": "dft", "known_error": "In our tests of HSE06 on 19 crystals without moments, the electronic permittivity was typically 2% from the measured one, and at worst 35% too low, but no tested crystal was molecular or hydrogen-bonded."}, "notes": ["The indices and the reflectance, at normal incidence, hold well below the gap and above the vibrations, and the polarisability is by Clausius and Mossotti's relation. A single permittivity is a mean over directions, and the single index and the reflectance follow from the mean electronic permittivity. The principal indices are listed lowest first, and the birefringence is their spread.", "Tensors have x along a and y in the plane of a and b, and a Born tensor is that of the atom at its site's listed position, with a row for each direction of the field. An element's sites are numbered in the structure's order.", "The structure's stability wasn't tested in HSE06.", "The remaining notes are on the crystal's structure and ground state.", "In a chromate or an alkali metal's vanadate, the gap in r²SCAN can be too wide, as four were by 15 to 23% in our tests."], "values": {"electronic_permittivity": 2.99, "refractive_index": 1.73, "principal_refractive_indices": [1.724, 1.724, 1.742], "birefringence": 0.018, "reflectance_below_the_gap": 0.071, "electronic_polarisability_Å3_per_formula_unit": 30.5, "electronic_permittivity_tensor": [[2.97, 0, 0], [0, 2.97, 0], [0, 0, 3.03]], "born_charges_e": [{"site": "Rb", "mean": 1.37, "tensor": [[1.41, 0, 0], [0, 1.41, 0], [0, 0, 1.29]]}, {"site": "In", "mean": 3.52, "tensor": [[3.32, 0, 0], [0, 3.83, 1.14], [0, 0.1, 3.4]]}, {"site": "Cr", "mean": 3.28, "tensor": [[3.23, 0, 0], [0, 3.23, 0], [0, 0, 3.36]]}, {"site": "O1", "mean": -1.48, "tensor": [[-0.67, 0, 0], [0, -0.67, 0], [0, 0, -3.11]]}, {"site": "O2", "mean": -1.51, "tensor": [[-2.13, 0.88, -1.07], [0.88, -1.12, 0.62], [-0.82, 0.47, -1.29]]}, {"site": "O3", "mean": -1.57, "tensor": [[-1.53, -0.32, 0.17], [-0.32, -1.89, -0.1], [0.23, -0.14, -1.28]]}, {"site": "H", "mean": 0.5, "tensor": [[0.53, -0.12, -0.13], [-0.12, 0.39, 0.08], [-0.38, 0.22, 0.57]]}]}, "structure": {"cell": {"a": 7.836, "c": 18.055}, "sites": [["Rb", "3a", 0, 0, 0], ["In", "9d", 0.5, 0, 0.5], ["Cr", "6c", 0, 0, 0.3142], ["O", "6c", 0, 0, 0.4041], ["O", "18h", 0.1137, 0.8863, 0.7181], ["O", "18h", 0.128, 0.872, 0.1349], ["H", "18h", 0.1385, 0.8615, 0.5512]], "relaxed_in": "r²SCAN", "starting_structure": "a calculated one from the Materials Cloud three-dimensional crystals database, as copied in the data set Massive Atomic Diversity"}, "ground_state": {"method": "r²SCAN", "program": "dft", "energy_above_hull_meV_per_atom": 1, "magnetic_order": "none"}, "run_times": {"this_property": ["HSE06 single point (26 atoms, 16 k-points): 15 s on 16 vCPUs (AMD EPYC).", "HSE06 DFPT permittivity and Born charges with their ground state (26 atoms, 16 k-points, further k-points of its own for the field's response): 67 s on 16 vCPUs (AMD EPYC).", "Together these used 22 vCPU-minutes."]}}